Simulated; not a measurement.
{"series": "The resistivity of foreign atoms on the Mo site of Mo", "what_changes": "the foreign element", "about": "These values are gathered from the members' own records, and the series may have further members that aren't given here. A pair of members is compared in the methods that have both. The methods disagree on it if two put it in opposite orders, each by more than any stated margin, and it's otherwise too close to tell if one is within that margin. Signs are counted likewise. A percentage is null where the mean size is within the margin. Agreement between methods doesn't show that they're right.", "quantities": [{"quantity": "the added resistivity in the dilute limit, in µΩ·cm per at.%, as a mean over directions", "methods_and_checks": ["The cold residual resistivity of a lone relaxed defect, by plane-wave PAW DFT, with no spin–orbit coupling. This method passed its lab check on elemental metals. The main method differed from the measured residual resistivities of 67 solutes and vacancies, in 12 elemental metals, by 30% on average, where our limit for passing is 35%. The 6 vacancies were off by a factor of 1.6 on average (5 too high), and the 12 solutes in cobalt by a factor of 1.6 on average (11 too low). The worst was a magnetic solute, too low by a factor of 4.9 in r²SCAN, but within a quarter in three other functionals. The main method differed from 6 less certain values, among them Ru's only two, by a factor of 2.3 on average. We found no measurement for Rh, Ir or a compound."], "members": [{"member": "H bound to a vacancy on the Mo site", "r²SCAN": 5.68, "PBEsol": 5.01, "RPBE": 5.48, "LAK": 6.98}, {"member": "Li", "note": "Its r²SCAN energy of formation is about 0.3 eV lower than in the small cell, and so may not have converged.", "r²SCAN": 4.12, "PBEsol": 3.99, "RPBE": 4.09, "LAK": 4.48}, {"member": "Be", "note": "Its r²SCAN energy of formation is about 0.3 eV lower than in the small cell, and so may not have converged.", "r²SCAN": 5.45, "PBEsol": 5.09, "RPBE": 5.29, "LAK": 6.08}, {"member": "B", "r²SCAN": 6.65, "PBEsol": 6.01, "RPBE": 6.4, "LAK": 7.78}, {"member": "C bound to a vacancy on the Mo site", "r²SCAN": 7.87, "PBEsol": 7.2, "RPBE": 7.67, "LAK": 9.1}, {"member": "N bound to a vacancy on the Mo site", "r²SCAN": 8.05, "PBEsol": 7.43, "RPBE": 7.88, "LAK": 9.19}, {"member": "O bound to a vacancy on the Mo site", "r²SCAN": 8.66, "PBEsol": 8.01, "RPBE": 8.52, "LAK": 9.9}, {"member": "F bound to a vacancy on the Mo site", "r²SCAN": 10.4, "PBEsol": 9.51, "RPBE": 10.2, "LAK": 12.0}, {"member": "Mg", "note": "Its r²SCAN energy of formation is about 0.3 eV lower than in the small cell, and so may not have converged.", "r²SCAN": 4.15, "PBEsol": 3.92, "RPBE": 4.08, "LAK": 4.55}, {"member": "Al", "note": "Its r²SCAN energy of formation is about 0.3 eV lower than in the small cell, and so may not have converged.", "r²SCAN": 5.38, "PBEsol": 4.92, "RPBE": 5.22, "LAK": 6.2}, {"member": "Si", "r²SCAN": 6.15, "PBEsol": 5.59, "RPBE": 5.98, "LAK": 7.14}, {"member": "P", "r²SCAN": 6.83, "PBEsol": 6.26, "RPBE": 6.73, "LAK": 7.89}, {"member": "S", "r²SCAN": 8.87, "PBEsol": 7.95, "RPBE": 8.6, "LAK": 10.3}, {"member": "Cl", "r²SCAN": 8.77, "PBEsol": 7.87, "RPBE": 8.46, "LAK": 10.2}, {"member": "Ar", "note": "Its r²SCAN energy of formation is about 0.3 eV lower than in the small cell, and so may not have converged.", "r²SCAN": 8.57, "PBEsol": 7.46, "RPBE": 8.15, "LAK": 10.4}, {"member": "Ca", "note": "Its r²SCAN energy of formation is about 0.3 eV lower than in the small cell, and so may not have converged.", "r²SCAN": 3.94, "PBEsol": 3.48, "RPBE": 3.7, "LAK": 4.87}, {"member": "Sc", "note": "Its r²SCAN energy of formation is about 0.3 eV lower than in the small cell, and so may not have converged.", "r²SCAN": 1.77, "PBEsol": 1.61, "RPBE": 1.71, "LAK": 2.06}, {"member": "Ti", "r²SCAN": 0.723, "PBEsol": 0.653, "RPBE": 0.7, "LAK": 0.832}, {"member": "V", "r²SCAN": 0.236, "PBEsol": 0.211, "RPBE": 0.222, "LAK": 0.284}, {"member": "Cr", "r²SCAN": 0.174, "PBEsol": 0.146, "RPBE": 0.144, "LAK": 0.196}, {"member": "Mn", "note": "It has a moment only in r²SCAN, PBEsol and RPBE, and r²SCAN tends to overstate metals' moments.", "r²SCAN": 3.76, "PBEsol": 3.37, "RPBE": 3.62}, {"member": "Fe", "r²SCAN": 2.97, "PBEsol": 2.87, "RPBE": 2.87}, {"member": "Ni", "r²SCAN": 6.16, "PBEsol": 6.18, "RPBE": 6.24, "LAK": 6.16}, {"member": "Cu", "r²SCAN": 5.54, "PBEsol": 5.4, "RPBE": 5.48, "LAK": 5.78}, {"member": "Zn", "r²SCAN": 5.4, "PBEsol": 5.11, "RPBE": 5.25, "LAK": 5.87}, {"member": "Ga", "note": "Its r²SCAN energy of formation is about 0.3 eV lower than in the small cell, and so may not have converged.", "r²SCAN": 6.07, "PBEsol": 5.58, "RPBE": 5.85, "LAK": 6.92}, {"member": "Ge", "r²SCAN": 6.6, "PBEsol": 6.01, "RPBE": 6.37, "LAK": 7.61}, {"member": "As", "r²SCAN": 6.97, "PBEsol": 6.39, "RPBE": 6.81, "LAK": 7.91}, {"member": "Se", "r²SCAN": 8.12, "PBEsol": 7.51, "RPBE": 8.09, "LAK": 9.01}, {"member": "Br", "note": "Its r²SCAN energy of formation is about 0.3 eV lower than in the small cell, and so may not have converged.", "r²SCAN": 8.53, "PBEsol": 7.56, "RPBE": 8.14, "LAK": 10.1}, {"member": "Y", "note": "Its r²SCAN energy of formation is about 0.3 eV lower than in the small cell, and so may not have converged.", "r²SCAN": 3.1, "PBEsol": 2.78, "RPBE": 2.92, "LAK": 3.7}, {"member": "Zr", "r²SCAN": 1.21, "PBEsol": 1.1, "RPBE": 1.14, "LAK": 1.42}, {"member": "Nb", "r²SCAN": 0.265, "PBEsol": 0.245, "RPBE": 0.252, "LAK": 0.302}, {"member": "Ru", "r²SCAN": 2.43, "PBEsol": 2.35, "RPBE": 2.47, "LAK": 2.6}, {"member": "Rh", "r²SCAN": 5.85, "PBEsol": 5.64, "RPBE": 5.89, "LAK": 6.26}, {"member": "Pd", "r²SCAN": 6.81, "PBEsol": 6.69, "RPBE": 6.86, "LAK": 7.08}, {"member": "Ag", "r²SCAN": 6.1, "PBEsol": 6.0, "RPBE": 6.08, "LAK": 6.26}, {"member": "Cd", "note": "Its r²SCAN energy of formation is about 0.3 eV lower than in the small cell, and so may not have converged.", "r²SCAN": 5.91, "PBEsol": 5.67, "RPBE": 5.8, "LAK": 6.25}, {"member": "In", "note": "Its r²SCAN energy of formation is about 0.3 eV lower than in the small cell, and so may not have converged.", "r²SCAN": 6.37, "PBEsol": 5.94, "RPBE": 6.19, "LAK": 7.09}, {"member": "Sn", "note": "Its r²SCAN energy of formation is about 0.3 eV lower than in the small cell, and so may not have converged.", "r²SCAN": 6.71, "PBEsol": 6.17, "RPBE": 6.5, "LAK": 7.63}, {"member": "Sb", "r²SCAN": 6.75, "PBEsol": 6.21, "RPBE": 6.57, "LAK": 7.65}, {"member": "Te", "r²SCAN": 6.73, "PBEsol": 6.29, "RPBE": 6.66, "LAK": 7.47}, {"member": "I", "r²SCAN": 7.47, "PBEsol": 7.14, "RPBE": 7.59, "LAK": 8.05}, {"member": "La", "r²SCAN": 5.6, "PBEsol": 5.15, "RPBE": 5.3, "LAK": 6.4}, {"member": "Hf", "r²SCAN": 1.05, "PBEsol": 0.978, "RPBE": 1.02, "LAK": 1.2}, {"member": "Ta", "note": "Spin–orbit coupling, which these values lack, raises the small cell's by 25%.", "r²SCAN": 0.306, "PBEsol": 0.284, "RPBE": 0.307, "LAK": 0.373}, {"member": "W", "note": "Spin–orbit coupling, which these values lack, raises the small cell's by 60%.", "r²SCAN": 0.05, "PBEsol": 0.044, "RPBE": 0.051, "LAK": 0.073}, {"member": "Re", "note": "Spin–orbit coupling, which these values lack, raises the small cell's by 27%.", "r²SCAN": 0.199, "PBEsol": 0.182, "RPBE": 0.188, "LAK": 0.217}, {"member": "Os", "r²SCAN": 1.39, "PBEsol": 1.32, "RPBE": 1.37, "LAK": 1.46}, {"member": "Ir", "r²SCAN": 4.62, "PBEsol": 4.44, "RPBE": 4.65, "LAK": 4.88}, {"member": "Pt", "r²SCAN": 6.96, "PBEsol": 6.77, "RPBE": 7.0, "LAK": 7.32}, {"member": "Au", "r²SCAN": 7.06, "PBEsol": 6.89, "RPBE": 7.04, "LAK": 7.4}, {"member": "Pb", "note": "Its r²SCAN energy of formation is about 0.3 eV lower than in the small cell, and so may not have converged.", "r²SCAN": 7.33, "PBEsol": 6.75, "RPBE": 7.09, "LAK": 8.32}, {"member": "Bi", "note": "Its r²SCAN energy of formation is about 0.3 eV lower than in the small cell, and so may not have converged.", "r²SCAN": 7.47, "PBEsol": 6.89, "RPBE": 7.27, "LAK": 8.5}], "agreement": {"margin": 0.1, "PBEsol against r²SCAN": {"on_each_member's_sign": {"agree": 53, "disagree": 0, "too_close_to_tell": 1}, "on_each_pair's_order": {"agree": 1352, "disagree": 7, "too_close_to_tell": 72}, "mean_difference": -0.372, "mean_absolute_difference_as_percent_of_the_mean_size": 7.2, "mean_absolute_difference_in_changes_between_members_as_percent_of_their_mean_size": 10.5}, "RPBE against r²SCAN": {"on_each_member's_sign": {"agree": 53, "disagree": 0, "too_close_to_tell": 1}, "on_each_pair's_order": {"agree": 1368, "disagree": 0, "too_close_to_tell": 63}, "mean_difference": -0.114, "mean_absolute_difference_as_percent_of_the_mean_size": 2.5, "mean_absolute_difference_in_changes_between_members_as_percent_of_their_mean_size": 4.3}, "LAK against r²SCAN": {"on_each_member's_sign": {"agree": 51, "disagree": 0, "too_close_to_tell": 1}, "on_each_pair's_order": {"agree": 1230, "disagree": 28, "too_close_to_tell": 68}, "mean_difference": 0.656, "mean_absolute_difference_as_percent_of_the_mean_size": 12.5, "mean_absolute_difference_in_changes_between_members_as_percent_of_their_mean_size": 18.0}}}]}